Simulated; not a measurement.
{"formula": "TlCe4S8", "space_group": "C2/m", "property": "plasma frequency and Fermi velocity", "method": {"name": "r²SCAN+rVV10", "program": "The DFT code and BoltzTraP2 26.3.1", "known_error": "In our tests on 28 metals, its plasma frequencies missed the measured ones by 13% in the median and were mostly too high, most of all in the magnets Fe and FeSn, at 1.7 and 2.6 times the measured."}, "notes": ["BoltzTraP2 interpolated the bands from 375 irreducible k-points. The sums over the Fermi surface are at 300 K, without spin–orbit coupling. The plasma frequency is Drude's, unscreened. All electrons are taken to have one mean free path λ, which isn't calculated. Correlations that make electrons heavier are left out.", "These are the figures of the magnetic order that is given, and can change much with that order.", "Where Ce's 4f states lie at the Fermi level, their correlation can make the real velocity and plasma frequency far lower.", "The remaining notes are on the crystal's structure and ground state.", "r²SCAN leaves the 4f electron of trivalent Ce at the Fermi level, which can make an insulator a metal. A partly filled 4f shell has several states in r²SCAN, and a calculation can end in one that is up to 0.1 eV per atom above the lowest.", "r²SCAN+rVV10 can give a metal moments that are too large, or that the real one lacks, and can choose the wrong order."], "caution": "Some of these results are doubtful; see the notes after them.", "values": {"plasma_frequency_eV": 0.12, "rms_fermi_velocity_1e5_m_per_s": 0.12, "resistivity_times_mean_free_path_1e-16_ohm_m2": 411, "lowest_plasma_frequency_eV": 0.04, "highest_plasma_frequency_eV": 0.16, "resistivity_times_mean_free_path_along_best_axis_1e-16_ohm_m2": 258, "resistivity_times_mean_free_path_along_worst_axis_1e-16_ohm_m2": null, "spin_polarisation_of_current_percent": 100}, "structure": {"cell": {"a": 14.287, "b": 8.266, "c": 9.882, "beta": 134.88}, "sites": [["Tl", "2a", 0, 0, 0], ["Ce", "4h", 0, 0.2527, 0.5], ["Ce", "4i", 0.2703, 0, 0.5395], ["S", "4i", -0.0025, 0, 0.3182], ["S", "4i", 0.4738, 0, 0.292], ["S", "8j", 0.2395, 0.2344, 0.3037]], "relaxed_in": "r²SCAN+rVV10", "starting_structure": "a calculated one from the Alexandria database"}, "ground_state": {"method": "r²SCAN+rVV10", "program": "dft", "energy_above_hull_meV_per_atom": 167, "magnetic_order": "ferromagnetic", "kind_of_order_is_decided_in_this_method": false}, "notes_on_the_results": {"notes": ["The plasma frequency is 0.16 eV along b, 0.14 normal to the ab plane and 0.04 along a, with a root mean square of 0.12.", "The resistivity times λ is 258 × 10⁻¹⁶ Ω m² along b, 317 normal to the ab plane and 3700 along a, with a harmonic mean of 411. A product of over 999 isn't given as a value, since it is only rough, and the k-mesh's noise can make it far too low.", "The mean plasma frequency is 0.12 eV for the majority spin and 0.00 eV for the minority spin, which add in squares. In these sums the two spins have 1.25 and 0.00 states per eV and atom. With one relaxation time, the current's spin polarisation is 100%, in favour of the majority spin.", "A plasma frequency under 0.2 eV may be mostly the k-mesh's noise.", "The remaining notes are on the crystal's structure and ground state.", "The magnetic order is undecided, since the lowest states are too close to rank with confidence.", "The ground state's Fermi level lies less than 0.1 eV above a gap of about 0.8 eV, with 1 electron between them for every 13 atoms.", "Spin–orbit coupling takes the ground state's density of states at the Fermi level from 0.84 to 1.13 per eV per atom. So large a change may come from a sharp peak, and is then unreliable."]}, "run_times": {"this_property": ["r²SCAN+rVV10 single point with band energies, 5 runs (13 atoms, 6×6×6 k-mesh, spin-polarised): from 32 s (bands at 375 k-points) to 2.0 min (bands at 320 k-points) on 16 vCPUs, summing to 7.0 min.", "BoltzTraP2, band interpolation and Boltzmann transport, 3 runs (13 atoms, 24 bands): from 5 s (143 irreducible k-points) to 6 s (375 irreducible k-points) on 4 vCPUs (Intel Xeon), summing to 17 s.", "Together these used 1.9 vCPU-hours."]}}